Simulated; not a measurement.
{"formula": "NaTiVF6", "space_group": "C2/c", "property": "refractive index and optical absorption", "method": {"name": "r²SCAN+U by independent particles, moved to HSE06's gap, without excitons, local fields, phonons or spin–orbit coupling", "program": "dft", "known_error": "We have no test on magnets, and in our tests on 54 other crystals with direct gaps over 1.2 eV, it missed the refractive index measured below the gap by 3% on average."}, "notes": ["In a magnet one shift for all transitions is crude, and those within an ion's own shell, which colour many such crystals, are missing.", "The onsets share the error of HSE06's gap. In our tests on 44 magnetic insulators of 3d metals, HSE06 missed the measured gap, mostly an edge of absorption, by 0.7 eV on average, and was usually too wide.", "Coordinates of k are in the reciprocal axes of the conventional cell.", "The remaining notes are on the crystal's structure and ground state.", "The crystal's structure is within 0.1 Å of space group P-31c.", "In our tests on five chlorides and bromides, the gap in r²SCAN with a U was up to 1.5 eV too narrow. We have tested no fluoride, whose gap may be several eV too narrow.", "r²SCAN+U can choose the wrong magnetic order, or give one to a crystal that really has none.", "With a U, an order of the d orbitals can distort a crystal far more than it really does."], "caution": "Some of these results are doubtful; see the notes after them.", "structure": {"cell": {"a": 5.394, "b": 9.384, "c": 9.399, "beta": 90.25}, "sites": [["Na", "4a", 0, 0, 0], ["Ti", "4e", 0, 0.3339, 0.25], ["V", "4e", 0, 0.6691, 0.25], ["F", "8f", 0.1435, 0.4937, 0.3602], ["F", "8f", 0.1642, 0.181, 0.3601], ["F", "8f", 0.1846, 0.1732, 0.8632]], "relaxed_in": "r²SCAN+U (U = 1.4 eV on Ti and 1 eV on V)", "starting_structure": "a calculated one from the Alexandria database"}, "values": {"refractive_index_at_long_wavelengths": 1.49, "electronic_permittivity": 2.21, "refractive_index_at_589_nm": 1.5, "refractive_index_at_589_nm_by_polarisation": {"at 5° from c": 1.47, "along b": 1.52, "nearly perpendicular to the bc plane": 1.52}, "birefringence_at_long_wavelengths": 0.045, "birefringence_at_589_nm": 0.056, "abbe_number": 36, "onset_of_direct_absorption_at_1_per_μm_eV": 3.39, "onset_above_band_gap_eV": 0.61, "onset_of_direct_absorption_at_10_per_μm_eV": 3.44, "direct_absorption_at_589_nm_per_μm": 0, "efficiency_of_an_ideal_solar_cell_0.5_μm_thick_by_direct_absorption_percent": 0.7}, "ground_state": {"method": "r²SCAN+U", "program": "dft", "energy_above_hull_meV_per_atom": 38, "magnetic_order": "ferrimagnetic", "kind_of_order_is_decided_in_this_method": false}, "notes_on_the_results": {"notes": ["Every transition is moved up by 1.22 eV, which makes the least direct gap 3.34 eV, as in HSE06. The band gap in HSE06 is 2.79 eV, and without a phonon or the flip of a spin nothing is absorbed between the two.", "The transition across r²SCAN+U's least direct gap, at the zone-boundary point k = (0.5, 0.5, 0), is forbidden or nearly so: its Kane energy 2|p|²/m is under 0.01 eV. No transition at that point up to 3.0 eV higher has a mean Kane energy of 1 eV.", "Some polarisation reaches 1 per μm at 3.38 eV, but from 3.58 to 4.77 eV none does, and only at 4.79 eV do they all. The first polarisation lies at 5° from a and the last at 9° from c, 76° apart. In between, the strongest absorption falls back to 0.00 per μm, at 3.73 eV.", "Up to 10 eV, the mean ε₂, smoothed by 0.1 eV, has 5 peaks, of which the lowest in energy and the most prominent are 0.52 at 3.5 eV, 0.21 at 4.9 eV, 1.1 at 8.6 eV and 0.98 at 9.3 eV.", "Sunlight (AM1.5G) offers 3.2 mA/cm² above the band gap of 2.79 eV, of which a film 500 nm thick on a mirror, with no reflection at its front, absorbs 0.3 by direct transitions. With only the radiative loss of a perfect absorber with that gap, a film's efficiency would be 0.7%.", "A weaker band lies below the main absorption, and the onset at 1 per μm may be either's.", "The remaining notes are on the crystal's structure and ground state.", "The crystal's relaxation began in space group P-31c with 18 atoms in the primitive cell, and didn't keep that symmetry.", "The magnetic order is undecided, since the lowest states are too close to rank with confidence."]}, "run_times": {"this_property": ["HSE06 single point with band energies (18 atoms, 32 k-points, bands at 3 k-points, spin-polarised): 88 s on 16 vCPUs (Intel Xeon).", "r²SCAN+U single point with independent-particle optics (18 atoms, 160 k-points, 40-point k-mesh for the optics, 151 bands, k·p interpolation between the k-points, spin-polarised): 53 s on 16 vCPUs (Intel Xeon).", "r²SCAN+U single point with independent-particle optics (18 atoms, 160 k-points, 1 k-point for the optics, 46 empty bands, spin-polarised): 59 s on 16 vCPUs (Intel Xeon).", "Together these used 53 vCPU-minutes."]}}